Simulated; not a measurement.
{"formula": "NaSF5", "space_group": "Pnma", "property": "refractive index and optical absorption", "method": {"name": "r²SCAN by independent particles, moved to HSE06's gap, without excitons, local fields, phonons or spin–orbit coupling", "program": "dft", "known_error": "In our tests on 54 crystals with direct gaps over 1.2 eV, it missed the refractive index measured below the gap by 3% on average, while Abbe numbers were about a quarter too high, and absorption near the edge was often only half the measured."}, "notes": ["The onsets rest on HSE06's gap, which is too narrow in such halides, and leave out excitons, which lower a real edge and so take back part of that error. In our tests on five, that gap lay from 1.5 eV under the measured edge of absorption to 0.3 above it.", "The remaining notes are on the crystal's structure and ground state.", "The gap of a halide in r²SCAN is typically 25 to 35% too narrow, by our tests."], "values": {"refractive_index_at_long_wavelengths": 1.47, "electronic_permittivity": 2.17, "refractive_index_at_589_nm": 1.49, "refractive_index_at_589_nm_by_polarisation": {"along a": 1.52, "along b": 1.53, "along c": 1.41}, "birefringence_at_long_wavelengths": 0.118, "birefringence_at_589_nm": 0.124, "abbe_number": 54, "onset_of_direct_absorption_at_1_per_μm_eV": 7.06, "onset_above_band_gap_eV": 0.01, "onset_of_direct_absorption_at_10_per_μm_eV": 7.12, "direct_absorption_at_589_nm_per_μm": 0, "efficiency_of_an_ideal_solar_cell_0.5_μm_thick_by_direct_absorption_percent": 0.0}, "structure": {"cell": {"a": 9.467, "b": 5.63, "c": 7.345}, "sites": [["Na", "4c", 0.0072, 0.25, 0.1594], ["S", "4c", 0.2741, 0.25, 0.8753], ["F", "4c", 0.3156, 0.25, 0.0862], ["F", "8d", 0.1017, 0.5369, 0.3502], ["F", "8d", 0.146, 0.027, 0.948]], "relaxed_in": "r²SCAN", "starting_structure": "a guess, made by putting other elements into another crystal's structure, and relaxing or resizing it with learned potentials"}, "ground_state": {"method": "r²SCAN", "program": "dft", "energy_above_hull_meV_per_atom": 60, "magnetic_order": "none"}, "notes_on_the_results": {"notes": ["Every transition is moved up by 1.24 eV, which makes the least direct gap 7.06 eV, as in HSE06. That is also its band gap, to within 0.02 eV.", "The transition across r²SCAN's least direct gap, at Γ, is weak: its Kane energy 2|p|²/m is 0.64 eV, as a mean over polarisations (0.00 along a, 0.00 along b and 1.9 along c). The first transition at that point whose mean Kane energy is 1 eV or more lies 0.88 eV higher. But absorption is strong just above that gap, so the transition across the least direct gap doesn't describe the edge.", "The polarisations' onsets lie close together: their spread, from where one reaches 1 per μm to where all do, is 0.07 eV.", "Up to 14 eV, the mean ε₂, smoothed by 0.1 eV, has 7 peaks, of which the lowest in energy and the most prominent are 1.9 at 7.3 eV, 3.9 at 8.2 eV, 1.1 at 9.5 eV and 2.7 at 12.1 eV."]}, "run_times": {"this_property": ["HSE06 single point with band energies (28 atoms, 18 k-points, bands at 8 k-points): 19 s on 16 vCPUs (AMD EPYC).", "r²SCAN single point with independent-particle optics (28 atoms, 54 k-points, 190 bands, k·p interpolation between the k-points): 99 s on 4 vCPUs (Intel Xeon).", "r²SCAN single point with independent-particle optics (28 atoms, 54 k-points, 1 k-point for the optics, 58 empty bands): 44 s on 4 vCPUs (Intel Xeon).", "Together these used 15 vCPU-minutes."]}}